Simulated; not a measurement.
{"formula": "Pd8In2S", "space_group": "P4/mmm", "property": "relaxed structure and formation energy", "method": {"name": "r²SCAN", "program": "dft", "known_error": "On alloys and other crystals with few anions or none in our tests, it missed measured formation enthalpies by 0.05 eV per atom and volumes by 1.5% on average. Its competing phases and elements may have used any of our builds. Put on one zero, their energies agreed within 0.13 meV per atom in nine of ten, but about one magnetic run in fifty ended in another state."}, "notes": ["A learned potential took the relaxation's first steps, and DFT finished it. No distortion of lower symmetry was looked for, except any that an order of spins or orbitals brings, so the crystal may be unstable against one.", "The hull is built from a list of measured and predicted phases of these elements, in the same method. Most of those were relaxed by a learned potential and then loosely by DFT, which in a few left the potential's cell as it was.", "In our tests the cohesive energies of 22 transition metals missed by 0.4 eV per atom on average, and a compound carries its elements' errors in proportion.", "The states at the Fermi level are averaged over about 0.1 eV.", "A label such as Pd1 counts that element's sites, in the structure's order.", "Our list of phases has no other structure of this formula, so none was compared."], "values": {"formation_energy_eV_per_atom": -0.452, "energy_above_hull_meV_per_atom": 5, "cohesive_energy_eV_per_atom": 4.14, "band_gap_eV": 0.0, "states_at_fermi_level_per_eV_per_atom": 0.31, "unenhanced_sommerfeld_coefficient_mJ_per_K2_per_mol_of_atoms": 0.73, "density_g_per_cm3": 10.62, "volume_Å3_per_atom": 15.83, "magnetic_order": "none", "dimensions_of_bonding": 3, "is_polar": false, "nearest_neighbours_Å": {"Pd–S": 2.46, "Pd–In": 2.81}, "neighbours": {"Pd1": "4 In at 2.81 Å and 8 Pd (4 at 2.82 and 4 at 2.84 Å) [cuboctahedron]", "Pd2": "4 In at 2.82 Å and 8 Pd (4 at 2.83 and 4 at 2.84 Å) [cuboctahedron]", "Pd3": "2 S at 2.46 Å (108° apart), 7 Pd (4 at 2.82, 2 at 2.83 and 1 at 2.90 Å) and 2 In at 2.86 Å", "In": "12 Pd (4 at 2.81, 4 at 2.82 and 4 at 2.86 Å) [cuboctahedron]", "S": "8 Pd at 2.46 Å [SPd₈ cube]"}, "shortest_distances_of_other_pairs_Å": {"In–In": 3.96}, "lowest_mixture_of_other_formulas": [{"formula": "Pd3In", "space_group": "I4/mmm", "share_of_atoms": 0.727, "formation_energy_eV_per_atom": -0.503, "structure_is_from": "the Materials Project"}, {"formula": "Pd16S7", "space_group": "I-43m", "share_of_atoms": 0.232, "formation_energy_eV_per_atom": -0.315, "structure_is_from": "the Materials Project"}, {"formula": "PdS", "space_group": "P4_2/m", "share_of_atoms": 0.04, "formation_energy_eV_per_atom": -0.467, "structure_is_from": "the Materials Project"}], "energy_above_that_mixture_meV_per_atom": 5}, "structure": {"cell": {"a": 3.987, "c": 10.949}, "sites": [["Pd", "2e", 0, 0.5, 0.5], ["Pd", "2g", 0, 0, 0.3158], ["Pd", "4i", 0, 0.5, 0.1322], ["In", "2h", 0.5, 0.5, 0.3194], ["S", "1a", 0, 0, 0]], "relaxed_in": "r²SCAN", "before_relaxation": {"source": "a calculated one, made by putting other elements into a structure from the Materials Project or the Crystallography Open Database and relaxing it with the learned potential PET-OMat", "space_group": "P4/mmm", "cell": {"a": 4.026, "c": 11.041}, "sites": [["Pd", "2e", 0, 0.5, 0.5], ["Pd", "2g", 0, 0, 0.3154], ["Pd", "4i", 0, 0.5, 0.1304], ["In", "2h", 0.5, 0.5, 0.3181], ["S", "1a", 0, 0, 0]]}}, "notes_on_the_results": {"notes": ["The formation energy is relative to fcc Pd (ferromagnetic in r²SCAN, unlike the real metal; the moments lower that metal by about 10 meV per Pd atom), tetragonal In and orthorhombic S₈.", "The relaxed crystal is itself among the listed phases, one built by analogy with a form of Pd₈In₂Se.", "No lower state came from starting with parallel spins."]}, "run_times": {"relaxation_and_ground_state": ["The learned potential PET-MAD, first guess at the structure, which DFT may not use (11 atoms): 13 s on 4 vCPUs (AMD EPYC).", "r²SCAN single point, 5 runs (11 atoms): from 6 s (196 k-points, light settings) to 16 s (196 k-points, spin-polarised, light settings) on 4 vCPUs (AMD EPYC), summing to 60 s.", "r²SCAN relaxation (11 atoms, 256 k-points, 4 steps): 9 s on 16 vCPUs (AMD EPYC).", "r²SCAN single point with band energies (11 atoms, 256 k-points, bands at 126 k-points): 11 s on 16 vCPUs (AMD EPYC).", "Together these used 10 vCPU-minutes."]}}